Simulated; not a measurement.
{"formula": "Sc6Sb3AsSe2", "space_group": "C2/m", "property": "orbital make-up of the electronic states", "method": {"name": "r²SCAN, with Löwdin's projections of the states", "program": "our DFT code", "known_error": "In our tests on 61 crystals, our DFT code and VASP agreed within 0.05 eV on a centre and 1 point on a share nine times in ten, but another choice of orbitals often changes a share by 10 to 60% of itself, and typically moves a centre by 0.1 eV, or by 0.3 for an early metal's d and 0.7 for a metal's p."}, "notes": ["Our DFT code projects the states on free atoms' orbitals, made orthogonal by Löwdin's method, and our own script averages over energy, so counts and shares are approximate.", "A shell's centre is the mean energy of the middle 80% of its filled states, over all its element's atoms, and its marks are the means around their 10% and 90% points. Its count includes its share of the bonds, so a formally empty shell has one too.", "Energies are from the Fermi level, and states are counted down to −17 eV. A shell may have gaps between its marks, so its centre is a mean and needn't be a level. Weight in a distant band can pull a mark far out, and the centre too.", "Densities of states are of both spins, and are converged to about 5%, except beside narrow peaks and in dips. Those at the Fermi level are averaged over about 0.1 eV, so beside a steep edge they take in its tail.", "The rest of the states lies in shells that aren't named, such as most elements' outer s, or in no orbital, as between the atoms. Most metals' empty p shells aren't projected on, so their neighbours' counts and shares take in part of that weight.", "The d shell of Sc is wide enough to take in part of the neighbours' states, so its weight in the filled states and at the Fermi level can be too high.", "These states are calculated without spin–orbit coupling, which would split Sb 5p and Se 4p."], "structure": {"cell": {"a": 6.929, "b": 12.005, "c": 6.987, "beta": 109.22}, "sites": [["Sc", "4i", 0.2537, 0, 0.7372], ["Sc", "8j", 0.2408, 0.3372, 0.7344], ["Sb", "2a", 0, 0, 0], ["Sb", "4g", 0, 0.3306, 0], ["As", "2d", 0, 0.5, 0.5], ["Se", "4h", 0, 0.1659, 0.5]], "relaxed_in": "r²SCAN", "starting_structure": "a calculated one from the Alexandria database"}, "values": {"filled_shells": {"Sc 3d": {"electrons_per_atom": 1.8, "centre_eV": -2.93, "lower_mark_eV": -7.3, "upper_mark_eV": -0.5}, "Sb 5s": {"electrons_per_atom": 1.6, "centre_eV": -9.88, "lower_mark_eV": -10.5, "upper_mark_eV": -8.5}, "Sb 5p": {"electrons_per_atom": 4.0, "centre_eV": -2.95, "lower_mark_eV": -4.9, "upper_mark_eV": -1.6}, "As 4s": {"electrons_per_atom": 1.6, "centre_eV": -11.67, "lower_mark_eV": -11.7, "upper_mark_eV": -10.5}, "As 4p": {"electrons_per_atom": 4.1, "centre_eV": -3.46, "lower_mark_eV": -5.1, "upper_mark_eV": -2.2}, "Se 4p": {"electrons_per_atom": 4.8, "centre_eV": -4.91, "lower_mark_eV": -5.9, "upper_mark_eV": -3.3}}, "states_at_the_fermi_level_per_eV_per_atom": 0.36, "mean_states_per_eV_per_atom_in_ranges_from_the_fermi_level": {"−1.5 to 0 eV": 0.2, "−0.3 to 0 eV": 0.28, "0 to 0.3 eV": 0.5, "0 to 1.5 eV": 1.01}, "shares_at_the_fermi_level_percent": {"Sc 3d": 84, "Sb 5p": 6, "Se 4p": 2, "As 4p": 1, "the rest": 6}, "states_at_the_fermi_level_per_eV_per_atom_of_its_element": {"Sc 3d": 0.6, "Sb 5s": 0.003, "Sb 5p": 0.087, "As 4s": 0.004, "As 4p": 0.053, "Se 4p": 0.048}}, "ground_state": {"method": "r²SCAN", "program": "our DFT code", "energy_above_hull_meV_per_atom": 25, "magnetic_order": "none"}, "notes_on_the_results": {"notes": ["Within 1.5 eV of the Fermi level the density of states, per eV and atom and averaged over about 0.1 eV, is highest (2.27) at the upper end of that range. Within 1.5 eV of the Fermi level it is lowest (0.12) at −0.90 eV."]}, "run_times": {"this_property": ["Our DFT code, r²SCAN single point with density of states (12 atoms, 6×6×6 k-mesh, 1,440-point k-mesh for the density of states): 59 s on 16 vCPUs (AMD EPYC)."]}}